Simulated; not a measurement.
{"formula": "In(OH)3", "space_group": "R-3", "property": "the band gap in the modified Becke–Johnson potential, a semilocal stand-in for a hybrid", "method": {"name": "the mBJ potential, starting from the crystal as relaxed in r²SCAN", "program": "VASP 6.6.1", "in_general": "Tran and Blaha's potential (2009) is made for gaps. It is self-consistent on the ground state's structure and magnetic order, without spin–orbit coupling. In our tests against measured gaps, it erred by 0.2 eV without bias for 29 common s–p semiconductors, where r²SCAN was 0.55 too low. mBJ averaged 0.7 too low for wide-gap insulators, 0.4 for empty d shells and 1.3 for copper(I). Open d shells can be far off. VASP gives the potential and its levels, and our own scripts find the band edges.", "caveats": ["The real crystal is cubic, with each H in one of two places at random. This is an ordered model of it."]}, "structure": {"cell": {"a": 11.324, "c": 6.859}, "sites": [["In", "3a", 0, 0, 0], ["In", "9e", 0.5, 0, 0], ["O", "18f", 0.0074, 0.1629, 0.1759], ["O", "18f", 0.0528, 0.2732, 0.6037], ["H", "18f", 0.0235, 0.5992, 0.6505], ["H", "18f", 0.0734, 0.8807, 0.7382]], "relaxed_in": "r²SCAN", "starting_structure": "a calculated one from the Materials Project"}, "values": {"band_gap_in_mBJ_in_eV": null, "excess_of_the_least_direct_gap_over_the_band_gap_in_mBJ_in_eV": null}, "notes_on_the_results": {"notes": ["Band gap in mBJ, by VASP, on the structure that r²SCAN gave: not settled, since its strength c ran away, as it can where the density is very thin. On its self-consistent mesh alone it had a gap of 8.90 eV, which can't be trusted and isn't counted."]}, "run_times": {"this_calculation": ["VASP, mBJ ground state and band-edge search, with its SCF unconverged (28 atoms, 32 k-points): 36 min on 16 vCPUs (AMD EPYC)."]}}